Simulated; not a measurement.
{"subject": "Segregation of Ni to the coincidence interface of Rh(111) with bcc Ta(110)", "series": ["Guests at the coincidence interface of Rh(111) with bcc Ta(110), in which the guest changes", "Ni at the interfaces of Rh (fcc), in which the other material or the faces that meet changes"], "method": "Plane-wave PAW r²SCAN, at a cutoff of 480 eV, with no spin–orbit coupling, zero-point energy or entropy. The periodic cell has 124 sites and one guest for every 0.75 nm² of the interface, 8.1 Å from its images. Its size is fixed, and its second interface, whose atoms are held, is 15.5 Å away across the Rh. The learned potential PET-MAD proposed forms at the interface from 27 starts. r²SCAN relaxed 8 of those forms, mostly the likeliest to be lowest. The perfect crystal, in a cell of 108 sites, was searched likewise. The starts had the guest both on sites and in holes, and an atom that it replaces goes to the perfect crystal. A guest beside a vacancy wasn't tried, and a large one may lie lower there. Nor was it tried on the sites of the Ta or inside that, where it may lie lower. Relaxations ran to 0.015 eV/Å, looser than the program's default, on 5 k-points with a Gaussian smearing of 0.25 eV. Each energy is a single point on 32 k-points, at a smearing of 0.15 eV, with a search for lower electronic states, extrapolated to no smearing. In those the program solves a few k-points and interpolates to the rest, which isn't its default, and the search's trials take a coarser mesh. The other cells' meshes are about as dense. The other methods are such single points on r²SCAN's lowest structures, scaled to their own volume of Rh: PBEsol (360 eV, lengths × 0.9943) and RPBE (360 eV, lengths × 1.0142). Neighbours are an element's atoms up to 1.25 times as far as its nearest. A segregation energy is a form's energy less that of the guest's lowest form in the perfect crystal, so a negative one means that the interface binds it. Whether the guest would dissolve or precipitate isn't tested.", "known_errors": "In our tests on 6 cases at interfaces, twice the area moved the lowest segregation energy by 0.04 eV on average (8% of the mean size, and at most 0.11 eV), and the change in the work of separation by 0.07 eV on average (8% of the mean size, and at most 0.18 eV). Harder searches on other potentials found a form over 0.05 eV lower, in the bulk or at the interface, in none of 20 random cases, and on the faces in 4 of 20. None of those tests had a compound wire or SiO2. ", "lab_check": "Too few measurements could be compared to pass or fail our segregation energies at interfaces. Against the only one, a loosely measured enthalpy at Al's interface with Al₂O₃, r²SCAN bound the guest too weakly, by 57% of the measured size.", "clean_interface": {"method": "r²SCAN", "surface_cells_of_wire_and_partner": [6, 5], "angle_between_their_shortest_lattice_vectors_deg": 19.5, "wire_strain_percent": 0, "partner_principal_strains_percent": [-0.4, -2.4], "wire_thickness_A": 15.5, "partner_thickness_A": 9.3, "wire_atoms_in_a_full_layer": 12, "wire_atoms_added_at_the_interface": 0, "wires_outer_layers": [{"atoms": 12, "spacing_from_the_partners_first_layer_A": 2.26}], "pairs_across_the_interface": {"Rh-Ta": {"shortest_A": 2.46, "within_3.74_A": {"pairs_per_nm2": 56.0, "mean_A": 2.99}}}, "work_of_separation_J_m2": 5.4, "work_of_parting_one_layer_within_the_wire_J_m2": 3.47, "found_by": "learned potentials' searches over translations and the number of the wire's atoms, with the lowest forms relaxed in r²SCAN. The orientation and termination were chosen, and the interface was kept sharp."}, "in_the_perfect_crystal": [{"form": "in place of Rh", "r²SCAN": {"site_without_the_guest": {"neighbours": "12 Rh at a mean 2.69 Å", "Voronoi_volume_A3": 13.7}, "guest_to_neighbours_A": {"Rh": [2.67, 2.67, 2.67, 2.67, 2.67, 2.67, 2.67, 2.67, 2.67, 2.67, 2.67, 2.67]}, "guest_Voronoi_volume_A3": 13.4, "largest_move_of_the_host_A": 0.02, "guest_Bader_charge_e": 0.26, "guest_Hirshfeld_moment_muB": 0.87}, "PBEsol": {"guest_Hirshfeld_moment_muB": 0.0}, "RPBE": {"guest_Hirshfeld_moment_muB": 0.0}}], "at_the_interface": [{"form": "in place of Rh, 3.4 Å from the plane", "such_places_per_nm2": 2.67, "r²SCAN": {"site_without_the_guest": {"neighbours": "12 Rh at a mean 2.69 Å", "Voronoi_volume_A3": 13.8}, "guest_to_neighbours_A": {"Rh": [2.62, 2.63, 2.63, 2.64, 2.65, 2.66, 2.66, 2.69, 2.7, 2.7, 2.74, 2.81]}, "guest_Voronoi_volume_A3": 13.5, "largest_move_of_the_host_A": 0.05, "guest_Bader_charge_e": 0.25, "guest_Hirshfeld_moment_muB": 0.82, "segregation_energy_eV": -0.09}, "RPBE": {"guest_Hirshfeld_moment_muB": 0.0}}, {"form": "in place of Rh, 1.2 Å from the plane", "such_places_per_nm2": 2.67, "r²SCAN": {"site_without_the_guest": {"neighbours": "1 Ta at a mean 2.46 Å and 9 Rh at a mean 2.68 Å", "Voronoi_volume_A3": 14.3}, "guest_to_neighbours_A": {"Ta": [2.44], "Rh": [2.53, 2.54, 2.58, 2.59, 2.64, 2.66, 2.68, 2.7, 2.73]}, "guest_Voronoi_volume_A3": 13.5, "largest_move_of_the_host_A": 0.16, "guest_Bader_charge_e": -0.04, "guest_Hirshfeld_moment_muB": 0.0, "segregation_energy_eV": -0.09}}, {"form": "in place of Rh, 3.4 Å from the plane", "such_places_per_nm2": 2.67, "r²SCAN": {"site_without_the_guest": {"neighbours": "12 Rh at a mean 2.69 Å", "Voronoi_volume_A3": 13.8}, "guest_to_neighbours_A": {"Rh": [2.63, 2.63, 2.64, 2.65, 2.65, 2.66, 2.67, 2.68, 2.69, 2.71, 2.72, 2.72]}, "guest_Voronoi_volume_A3": 13.5, "largest_move_of_the_host_A": 0.06, "guest_Bader_charge_e": 0.24, "guest_Hirshfeld_moment_muB": 0.75, "segregation_energy_eV": -0.06}}, {"form": "in place of Rh, 3.4 Å from the plane", "such_places_per_nm2": 2.67, "r²SCAN": {"site_without_the_guest": {"neighbours": "12 Rh at a mean 2.70 Å", "Voronoi_volume_A3": 13.9}, "guest_to_neighbours_A": {"Rh": [2.64, 2.65, 2.65, 2.66, 2.66, 2.66, 2.68, 2.69, 2.7, 2.71, 2.72, 2.73]}, "guest_Voronoi_volume_A3": 13.6, "largest_move_of_the_host_A": 0.05, "guest_Bader_charge_e": 0.24, "guest_Hirshfeld_moment_muB": 0.8, "segregation_energy_eV": -0.05}}, {"form": "in place of Rh, 3.4 Å from the plane (the tightest site)", "such_places_per_nm2": 2.67, "r²SCAN": {"site_without_the_guest": {"neighbours": "12 Rh at a mean 2.69 Å", "Voronoi_volume_A3": 13.8}, "guest_to_neighbours_A": {"Rh": [2.63, 2.64, 2.64, 2.64, 2.65, 2.66, 2.66, 2.68, 2.69, 2.71, 2.72, 2.79]}, "guest_Voronoi_volume_A3": 13.5, "largest_move_of_the_host_A": 0.06, "guest_Bader_charge_e": 0.24, "guest_Hirshfeld_moment_muB": 0.76, "segregation_energy_eV": -0.02}}, {"form": "in place of Rh, 1.2 Å from the plane", "such_places_per_nm2": 2.67, "r²SCAN": {"site_without_the_guest": {"neighbours": "2 Ta at a mean 2.75 Å and 9 Rh at a mean 2.69 Å", "Voronoi_volume_A3": 14.3}, "guest_to_neighbours_A": {"Ta": [2.46], "Rh": [2.53, 2.56, 2.59, 2.6, 2.62, 2.69, 2.7, 2.7, 2.71]}, "guest_Voronoi_volume_A3": 13.6, "largest_move_of_the_host_A": 0.14, "guest_Bader_charge_e": -0.04, "guest_Hirshfeld_moment_muB": 0.0, "segregation_energy_eV": -0.01}}, {"form": "in place of Rh, 1.1 Å from the plane (the roomiest site)", "such_places_per_nm2": 2.67, "r²SCAN": {"site_without_the_guest": {"neighbours": "1 Ta at a mean 2.47 Å and 9 Rh at a mean 2.72 Å", "Voronoi_volume_A3": 14.6}, "guest_to_neighbours_A": {"Ta": [2.46], "Rh": [2.58, 2.62, 2.63, 2.63, 2.65, 2.66, 2.66, 2.7, 2.71]}, "guest_Voronoi_volume_A3": 13.9, "largest_move_of_the_host_A": 0.16, "guest_Bader_charge_e": -0.03, "guest_Hirshfeld_moment_muB": 0.0, "segregation_energy_eV": 0.1}}], "lowest_form": {"segregation_energy_eV": {"r²SCAN": -0.09, "RPBE": -0.08}, "agreement": "The methods agree on the sign. In r²SCAN and RPBE the interface binds the guest. They span 0.01 eV, or 11% of the largest."}, "cohesion": {"method": "The cell is parted between its two materials by 13 Å of vacuum, with a dipole correction, and relaxed. The change in the work of separation is the guest's energy on the faces less that in its lowest form at the interface (Rice and Wang's measure), so a positive one strengthens it and a negative one embrittles it. This is ideal brittle parting, with no plasticity, and it matters only as far as the guest gathers there. r²SCAN relaxed 3 of the potential's forms on the faces. The two materials stay joined at the cell's second interface.", "lab_check": "This sort missed its lab check, of the sign of a guest's effect on adhesion. With the guest in the lowest form that counted on either face, r²SCAN (in some cases r²SCAN+rVV10) had the right sign in 12 of 13 cases where it lowers a measured adhesion, and in 6 of 11 where it raises one (3 of 11 before we found values on oxides' faces unsound, and stopped counting them). With the guest kept on the wire's face those were 9 of 13 and 9 of 11. Most of the measurements are loose, and a bare face can be far more reactive than a real one.", "doubts": ["Some of these results are doubtful; see the notes after them."], "with_the_guest_on_the_face_of_the_wire": {"form": "in place of Rh, 2.1 Å beneath the outermost plane of the face of Rh", "r²SCAN": {"site_without_the_guest": {"neighbours": "12 Rh at a mean 2.68 Å", "Voronoi_volume_A3": 13.5}, "guest_to_neighbours_A": {"Rh": [2.6, 2.6, 2.6, 2.67, 2.67, 2.67, 2.67, 2.67, 2.67, 2.67, 2.68, 2.68]}, "guest_Voronoi_volume_A3": 13.2, "largest_move_of_the_host_A": 0.04, "guest_Bader_charge_e": 0.34, "guest_Hirshfeld_moment_muB": 1.03, "change_in_work_function_eV": -0.02, "segregation_energy_eV": -0.2}, "PBEsol": {"guest_Hirshfeld_moment_muB": 0.0}, "RPBE": {"guest_Hirshfeld_moment_muB": 0.61}, "change_in_work_of_separation_eV_per_guest": {"r²SCAN": -0.11, "RPBE": 0.01}}, "with_the_guest_on_the_face_of_the_other_material": {"form": "added, 1.7 Å beyond the outermost plane of the face of Ta", "r²SCAN": {"guest_to_neighbours_A": {"Ta": [2.43, 2.43, 2.8, 2.8]}, "largest_move_of_the_host_A": 0.08, "guest_Bader_charge_e": -0.66, "guest_Hirshfeld_moment_muB": 0.0, "change_in_work_function_eV": -0.27}, "PBEsol": {"guest_Hirshfeld_moment_muB": 0.0}, "RPBE": {"guest_Hirshfeld_moment_muB": 0.0}}, "notes_on_the_results": {"doubts": ["In r²SCAN, on the faces, the cell without the guest is magnetic, which may be an artefact.", "The clean Rh parts more easily within itself, so this isn't where the joint would break, and its own atoms may also gain by staying on the other face."]}}, "structure": {"about": "The lowest form at the interface, relaxed in r²SCAN, in Å, from the guest outwards. The interface is normal to z.", "cell": [[-4.031, 6.982, 0.0], [-6.718, -6.982, 0.0], [-1.686, 0.512, 24.852]], "atoms": "Ni 0.00 0.00 0.00; Rh -0.02 -1.51 -2.14; Rh 1.30 -2.28 0.06; Rh 0.02 1.48 2.18; Rh -1.38 -2.25 0.03; Rh 1.32 0.81 -2.15; Rh 2.66 0.06 0.03; Rh -1.35 0.81 -2.15; Rh -1.34 2.33 0.01; Rh -2.70 0.05 0.03; Rh 1.31 2.36 0.02; Rh -1.35 -0.71 2.28; Rh 1.41 -0.77 2.30; Rh 2.65 -1.51 -2.15; Rh -2.71 -1.51 -2.15; Rh -0.02 3.14 -2.16; Rh -0.12 -3.04 2.33; Rh 2.67 1.66 2.23; Rh -2.69 1.66 2.23; Ta 0.25 -0.55 4.52; Rh 1.32 -3.84 -2.15; Rh -0.03 -4.60 0.03; Rh 1.32 -0.74 -4.34; Rh -1.36 -3.83 -2.16; Rh -1.36 -0.74 -4.34; Rh -0.02 1.59 -4.35; Rh 4.01 0.81 -2.16; Rh 2.67 3.14 -2.16; Rh -4.05 0.82 -2.16; Rh -3.97 -0.78 2.31; Rh 4.01 -0.70 2.30; Rh -1.40 3.86 2.28; Rh -0.05 4.71 0.03; Rh 1.22 3.93 2.33; Rh -2.75 -3.12 2.29; Ta -0.26 2.28 4.50; Ta -2.66 0.76 4.53; Rh -0.02 -3.06 -4.35; Ta 2.71 0.76 4.53; Rh 2.67 1.59 -4.34; Rh -2.69 -4.63 0.01; Ta -2.11 -1.96 4.51; Rh -2.70 1.59 -4.34; Rh 2.65 4.68 0.06; Ta 0.90 -3.41 4.55; Rh 2.67 -3.06 -4.35; Rh 4.01 -0.74 -4.34; Rh -2.71 -3.06 -4.35; Rh -4.05 -0.74 -4.34; Rh 1.32 3.92 -4.35; Rh 1.32 5.46 -2.15; Rh -1.32 -5.46 2.21; Ta 2.25 3.58 4.55; Rh -0.02 0.04 -6.53; Ta -1.61 -4.70 4.52; Ta -0.77 5.02 4.52; Ta -5.12 -0.55 4.53; Ta -1.19 0.11 6.89; Rh 1.33 -2.28 -6.54; Rh -1.36 -5.39 -4.35; Rh 2.67 0.03 -6.54; Rh -1.36 -2.29 -6.54; Rh -2.71 0.04 -6.54; Rh 1.32 2.36 -6.54; Rh -1.37 2.37 -6.54; Rh -1.34 -6.97 0.01; Ta 1.23 1.51 6.88; Ta 1.76 -1.28 6.89; Ta -0.63 -2.68 6.91; Ta -1.71 2.91 6.90; Ta -3.62 -1.28 6.90; Rh -0.02 -4.62 -6.53; Rh 4.00 2.37 -6.53; Rh -0.01 4.69 -6.54; Ta 4.18 0.11 6.90; Ta 0.71 4.30 6.91; Ta -4.15 1.51 6.89; Rh 5.35 0.04 -6.54; Rh 2.67 4.70 -6.54; Ta -3.06 -4.07 6.90; Rh -1.39 0.83 -8.71; Rh 1.33 0.80 -8.72; Rh 0.00 -1.51 -8.75; Ta 0.27 -0.59 9.23; Rh -2.68 -1.53 -8.73; Rh 2.69 -1.53 -8.73; Rh -0.02 3.12 -8.73; Ta -0.24 2.20 9.26; Rh 1.31 -3.81 -8.71; Rh 3.99 0.83 -8.71; Rh 2.65 3.17 -8.71; Rh -1.37 -3.86 -8.72; Ta -2.68 0.81 9.24; Ta 2.70 0.81 9.25; Ta -2.12 -1.99 9.26; Ta 0.83 -3.38 9.25; Ta 2.18 3.61 9.25; Rh 1.34 5.48 -8.75; Ta -0.77 4.99 9.25; Ta -1.58 -4.78 9.26; Ta -5.10 -0.59 9.24; Rh -0.01 -6.18 -8.72; Rh -0.03 1.51 -10.94; Rh -1.31 -0.69 -10.99; Rh 1.43 -0.77 -11.03; Rh 2.63 1.66 -10.90; Rh -2.75 1.66 -10.90; Rh -0.09 -3.03 -11.00; Ta -1.26 0.13 11.59; Rh 4.06 -0.69 -10.99; Rh 2.68 -3.11 -11.00; Rh -2.70 -3.11 -11.00; Rh -3.95 -0.77 -11.03; Rh 1.25 3.95 -11.00; Ta 1.26 1.44 11.63; Ta 1.75 -1.31 11.63; Ta -0.61 -2.72 11.63; Ta -1.72 2.95 11.62; Ta -3.63 -1.31 11.63; Ta 4.11 0.13 11.59; Rh -1.37 -5.48 -10.94; Ta 0.73 4.26 11.63; Ta -4.12 1.44 11.63; Ta -3.06 -4.03 11.62"}, "notes_on_the_results": {"doubts": ["In PBEsol, at the interface, there's no value. Another form or spin state lies over 0.05 eV below r²SCAN's lowest there, in that method."]}, "run_times": ["relaxations with the learned potential PET-MAD, which propose the guest's sites, 3 runs (108 to 124 atoms): 96 to 147 s each on 16 vCPUs (AMD EPYC).", "r²SCAN relaxation, 5 runs (108 to 124 atoms): 153 to 1,339 s each on 8 vCPUs (AMD EPYC, Intel Xeon).", "r²SCAN single point, with a search for lower electronic states, in the DFT code (108 atoms): 36 s on one H200.", "r²SCAN single point, with a search for lower electronic states, in the DFT code, 2 runs (108 to 124 atoms): 611 to 1,064 s each on 16 vCPUs (AMD EPYC).", "PBEsol stresses of the perfect crystal, for its lattice, in the DFT code (1 atoms): 6 s on 16 vCPUs (AMD EPYC).", "PBEsol single point, with a search for lower electronic states, in the DFT code (108 atoms): 27 s on one H200.", "PBEsol single point, with a search for lower electronic states, in the DFT code (108 atoms): 264 s on 8 vCPUs (AMD EPYC).", "RPBE stresses of the perfect crystal, for its lattice, in the DFT code (1 atoms): 5 s on 16 vCPUs (AMD EPYC).", "RPBE single point, with a search for lower electronic states, in the DFT code (108 atoms): 28 s on one H200.", "RPBE single point, with a search for lower electronic states, in the DFT code (108 atoms): 424 s on 8 vCPUs (AMD EPYC).", "r²SCAN relaxation, 9 runs (124 atoms): 374 to 1,423 s each on 16 vCPUs (AMD EPYC, Intel Xeon, Intel Xeon 6975P-C).", "r²SCAN single point, with a search for lower electronic states, in the DFT code, 10 runs (124 to 125 atoms): 44 to 162 s each on one H100.", "PBEsol single point, with a search for lower electronic states, in the DFT code, 4 runs (124 to 125 atoms): 29 to 46 s each on one H100.", "PBEsol single point, with a search for lower electronic states, in the DFT code (124 atoms): 498 s on 16 vCPUs (AMD EPYC).", "RPBE single point, with a search for lower electronic states, in the DFT code, 4 runs (124 to 125 atoms): 41 to 52 s each on one H100.", "RPBE single point, with a search for lower electronic states, in the DFT code (124 atoms): 769 s on 16 vCPUs (AMD EPYC).", "r²SCAN relaxation, in which at least one calculation stopped for want of memory, 3 runs: 448 to 965 s each on 16 vCPUs (AMD EPYC).", "r²SCAN relaxation, 4 runs (124 to 125 atoms): 26 to 93 s each on one H100.", "r²SCAN single point, with a search for lower electronic states, in the DFT code, in which at least one calculation stopped for want of memory (124 atoms): 8,864 s on 16 vCPUs (Intel Xeon)."]}